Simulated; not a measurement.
{"material": "ScNi₂ on BAs(001)", "family": "metallic compounds on III–V and II–VI semiconductors", "design": {"semiconductor": "BAs", "face": "(001)", "contact": "ScNi2"}, "name": "ScNi₂ on BAs(001)", "semiconductor": "BAs", "semiconductor_face": "(001)", "contact": "ScNi2", "contact_structure": "relaxed from COD 1522484", "contact_space_group": "Fd-3m", "spin": "none, so any magnetic order is left out", "terminating_element": null, "segregated_element": null, "method": "Periodic cells of alternating semiconductor and contact, each with two interfaces and its own orientation of the contact, which takes the strain. The learned potential PET-MAD chose each cell's endings and arrangement. Our DFT code then relaxed all but the semiconductor's middle in r²SCAN (PAW, 480 eV). A barrier joins r²SCAN's Fermi level to the bulk's HSE06 band edges through the electrostatic potential in that middle, with spin–orbit coupling in the valence edge. It and the interface energy are means of the cell's two interfaces. The interface energy is against the bulk semiconductor and the strained contact, whose strain energy is the learned potential's, at the chemical potentials given, which are in the middle of any range that is left free, and against the pure element for any added atoms. That with no reservoir has each cell at the potentials that favour it least, of those that the two crystals allow. A relaxation has settled once its forces are under 0.12 eV/Å and the next step promises under 0.03 eV, or once they are under 0.35 eV/Å and two steps have gained under 0.03 eV.", "check_against_measurements": {"summary": "This method failed its comparison with measurements on such contacts. Against 47 published barriers of cleanly laid contacts on III–V crystals, nearly all pure metals and two on an antimony-covered face, it was 0.30 eV off (root mean square), and 0.19 eV too low on average. The difference between two contacts on one crystal was 0.22 eV off, which is worse than the 0.17 eV of predicting none, though the difference between two semiconductors under one metal did beat that. These compounds, the ordered alloys and interface energies are unchecked. So these values are this method's, and aren't known to be a real contact's.", "properties": {}}, "notes": ["with one cell, the barrier is that of the arrangement found, and another search could give a different one", "arsenic's chemical potential is against its layers as r²SCAN relaxed them, which lie much further apart than in grey arsenic", "every interface is clean and at 0 K; the search lets the outer 3 to 4 Å of each crystal mix, which for a reactive metal can take up most or all of the contact, as that may be only 11 Å thick", "the search is short and can miss the lowest arrangement, and the barriers have no image lowering or band bending", "the k-mesh is shifted to leave out the zone's centre, so states at a band's very edge aren't sampled; a negative barrier means that the Fermi level lies in the band, and its size is rough", "VASP supplied the band edges' small steps from the k-mesh to the true extrema, and the spin–orbit shift"], "caution": "Some of these results are doubtful; see the notes after them.", "electron_barrier_eV": 1.06, "hole_barrier_eV": 0.7, "hse06_band_gap_eV": 1.76, "interface_energy_J_per_m2": 0.45, "interface_energy_with_no_reservoir_J_per_m2": 1.04, "values_are": "means over the cells", "cells_without_a_result": 0, "barrier_standard_error_eV": 0.14, "barrier_standard_error_is": "from the 0.14 eV by which such a contact's cells usually scatter", "chemical_potentials_against_the_elements_eV": {"B": -0.1, "As": -0.1, "Sc": -0.75, "Ni": -0.38}, "cells": [{"contact_face": "(100)", "contact_strains_percent": [-1.2, -1.2], "area_angstrom2": 45.8, "formula": "As41B37Ni28Sc18", "electron_barrier_eV": 1.06, "hole_barrier_eV": 0.7, "interface_energy_J_per_m2": 0.45, "rough_electron_barriers_at_the_semiconductors_upper_and_lower_faces_from_the_field_in_its_middle_eV": [1.18, 0.94], "k_mesh": [4, 4, 1], "largest_force_eV_per_angstrom": 0.06, "relaxation_settled": true, "thickest_mixed_layer_angstrom": 0.5, "contact_atoms": 46, "contact_atoms_over_3.6_angstrom_from_the_semiconductors": 33, "structure_from_the_learned_potential": {"lattice_angstrom": [[6.769, 0.0, 0.0], [0.0, 6.769, 0.0], [-1.15, -2.299, 38.337]], "species": ["Ni", "Ni", "Ni", "Ni", "Sc", "Sc", "Ni", "Ni", "Ni", "Ni", "Sc", "As", "Sc", "Sc", "As", "As", "As", "As", "B", "B", "B", "B", "As", "As", "As", "As", "B", "B", "B", "B", "As", "As", "As", "As", "B", "B", "B", "B", "As", "As", "As", "As", "B", "B", "B", "B", "As", "As", "As", "As", "B", "B", "B", "B", "As", "As", "As", "As", "B", "B", "B", "B", "As", "As", "As", "As", "B", "B", "B", "B", "As", "As", "As", "As", "B", "B", "B", "B", "As", "As", "As", "As", "B", "B", "B", "B", "B", "As", "As", "As", "Sc", "Sc", "As", "Sc", "Ni", "Ni", "Ni", "Ni", "Sc", "Sc", "Ni", "Ni", "Ni", "Ni", "Sc", "Sc", "Ni", "Ni", "Ni", "Ni", "Sc", "Sc", "Ni", "Ni", "Ni", "Ni", "Sc", "Sc", "Ni", "Ni", "Ni", "Ni", "Sc", "Sc"], "cartesian_positions_angstrom": [[3.694, 4.083, -14.217], [5.335, 5.85, -14.178], [1.95, 2.374, -14.142], [0.281, 0.661, -14.082], [1.207, 4.876, -13.288], [4.358, 1.699, -13.144], [5.454, 4.155, -12.6], [3.647, 5.721, -12.528], [0.172, 2.408, -12.487], [1.917, 0.722, -12.311], [6.363, -0.007, -11.279], [3.536, 0.347, -10.706], [1.68, 2.945, -10.607], [5.186, 3.388, -10.282], [3.341, 5.026, -9.101], [0.057, 5.124, -9.086], [6.762, 1.535, -8.986], [3.383, 1.878, -8.792], [5.091, 5.056, -7.865], [1.688, 5.079, -7.816], [1.64, 1.701, -7.721], [5.119, 1.706, -7.719], [5.077, 6.739, -6.591], [1.674, 3.413, -6.564], [5.093, 3.415, -6.566], [1.7, 6.75, -6.572], [3.383, 3.393, -5.388], [3.389, 6.756, -5.39], [-0.002, 3.405, -5.362], [0.001, 6.754, -5.394], [3.386, 5.076, -4.182], [3.389, 1.69, -4.197], [-0.0, 5.084, -4.174], [-0.002, 1.688, -4.196], [5.077, 1.692, -2.992], [5.077, 5.077, -2.992], [1.692, 1.692, -2.992], [1.692, 5.077, -2.992], [5.077, 3.384, -1.795], [5.077, 6.769, -1.795], [1.692, 3.384, -1.795], [1.692, 6.769, -1.795], [0.0, 6.769, -0.598], [0.0, 3.384, -0.598], [3.384, 6.769, -0.598], [3.384, 3.384, -0.598], [0.0, 1.692, 0.598], [0.0, 5.077, 0.598], [3.384, 1.692, 0.598], [3.384, 5.077, 0.598], [1.692, 5.077, 1.795], [1.692, 1.692, 1.795], [5.077, 5.077, 1.795], [5.077, 1.692, 1.795], [1.692, 6.769, 2.992], [1.692, 3.384, 2.992], [5.077, 6.769, 2.992], [5.077, 3.384, 2.992], [3.385, 3.383, 4.185], [3.385, 6.767, 4.188], [-0.002, 3.383, 4.187], [-0.001, 6.767, 4.191], [3.386, 5.073, 5.382], [3.387, 1.693, 5.38], [-0.004, 5.072, 5.387], [-0.002, 1.694, 5.385], [1.695, 5.068, 6.572], [1.695, 1.693, 6.572], [5.074, 1.693, 6.584], [5.071, 5.071, 6.588], [1.69, 6.766, 7.752], [5.069, 0.002, 7.779], [1.702, 3.381, 7.781], [5.071, 3.379, 7.794], [0.014, 6.758, 8.954], [3.356, 0.0, 8.96], [0.011, 3.381, 8.968], [3.379, 3.38, 9.01], [0.01, 1.681, 10.141], [0.009, 5.075, 10.151], [3.381, 5.108, 10.167], [3.364, 1.659, 10.189], [5.095, 1.528, 11.33], [5.093, 5.213, 11.347], [1.688, 5.079, 11.383], [1.659, 1.693, 11.43], [5.153, 6.75, 12.154], [4.842, 3.378, 12.421], [1.697, 3.436, 12.632], [1.579, 6.724, 12.67], [6.56, 1.712, 13.476], [6.354, 5.1, 13.712], [4.263, 0.11, 14.006], [3.4, 2.737, 14.63], [2.156, 0.122, 15.084], [4.124, 5.206, 15.593], [5.832, 3.477, 15.669], [0.812, 2.011, 15.785], [1.527, 4.518, 16.326], [5.217, 0.858, 16.405], [2.627, 1.691, 17.188], [4.104, 3.517, 17.252], [0.866, 0.111, 17.251], [5.839, 5.184, 17.326], [3.347, 6.032, 18.1], [6.749, 2.686, 18.175], [5.937, 0.126, 19.014], [2.479, 3.424, 18.975], [4.238, 1.808, 18.98], [0.834, 5.17, 18.983], [5.036, 4.35, 19.868], [1.677, 0.937, 19.847], [5.894, 1.804, 20.742], [2.533, 5.156, 20.702], [4.206, 0.109, 20.707], [0.818, 3.489, 20.744], [6.757, 6.014, 21.61], [3.351, 2.646, 21.592], [2.502, 0.074, 22.442], [5.904, 3.491, 22.478], [0.81, 1.784, 22.464], [4.237, 5.21, 22.457], [1.683, 4.353, 23.355], [5.039, 0.927, 23.291]]}, "structure_relaxed_in_r2scan": {"lattice_angstrom": [[6.769, 0.0, 0.0], [0.0, 6.769, 0.0], [-1.107, -2.288, 38.391]], "species": ["Ni", "Ni", "Ni", "Ni", "Sc", "Sc", "Ni", "Ni", "Ni", "Ni", "Sc", "As", "Sc", "Sc", "As", "As", "As", "As", "B", "B", "B", "B", "As", "As", "As", "As", "B", "B", "B", "B", "As", "As", "As", "As", "B", "B", "B", "B", "As", "As", "As", "As", "B", "B", "B", "B", "As", "As", "As", "As", "B", "B", "B", "B", "As", "As", "As", "As", "B", "B", "B", "B", "As", "As", "As", "As", "B", "B", "B", "B", "As", "As", "As", "As", "B", "B", "B", "B", "As", "As", "As", "As", "B", "B", "B", "B", "B", "As", "As", "As", "Sc", "Sc", "As", "Sc", "Ni", "Ni", "Ni", "Ni", "Sc", "Sc", "Ni", "Ni", "Ni", "Ni", "Sc", "Sc", "Ni", "Ni", "Ni", "Ni", "Sc", "Sc", "Ni", "Ni", "Ni", "Ni", "Sc", "Sc", "Ni", "Ni", "Ni", "Ni", "Sc", "Sc"], "cartesian_positions_angstrom": [[3.664, 4.043, -14.223], [5.279, 5.849, -14.155], [1.923, 2.355, -14.147], [0.251, 0.639, -14.092], [1.132, 4.866, -13.351], [4.34, 1.651, -13.123], [5.423, 4.129, -12.62], [3.576, 5.644, -12.499], [0.158, 2.417, -12.501], [1.897, 0.7, -12.351], [6.415, 0.002, -11.227], [3.531, 0.378, -10.733], [1.639, 3.026, -10.613], [5.223, 3.388, -10.298], [3.348, 5.024, -9.11], [0.068, 5.104, -9.086], [6.773, 1.55, -9.01], [3.388, 1.902, -8.833], [5.093, 5.044, -7.873], [1.7, 5.083, -7.82], [1.652, 1.702, -7.74], [5.12, 1.704, -7.742], [5.08, 6.737, -6.621], [1.675, 3.408, -6.574], [5.095, 3.406, -6.574], [1.704, 6.756, -6.59], [3.385, 3.39, -5.392], [3.394, 6.758, -5.4], [0.001, 3.403, -5.365], [0.002, 6.757, -5.405], [3.386, 5.075, -4.19], [3.389, 1.69, -4.2], [0.0, 5.085, -4.18], [-0.002, 1.689, -4.197], [5.077, 1.692, -2.992], [5.077, 5.077, -2.992], [1.692, 1.692, -2.992], [1.692, 5.077, -2.992], [5.077, 3.384, -1.795], [5.077, 6.769, -1.795], [1.692, 3.384, -1.795], [1.692, 6.769, -1.795], [0.0, 6.769, -0.598], [0.0, 3.384, -0.598], [3.384, 6.769, -0.598], [3.384, 3.384, -0.598], [0.0, 1.692, 0.598], [0.0, 5.077, 0.598], [3.384, 1.692, 0.598], [3.384, 5.077, 0.598], [1.692, 5.077, 1.795], [1.692, 1.692, 1.795], [5.077, 5.077, 1.795], [5.077, 1.692, 1.795], [1.692, 6.769, 2.992], [1.692, 3.384, 2.992], [5.077, 6.769, 2.992], [5.077, 3.384, 2.992], [3.386, 3.383, 4.184], [3.385, 6.767, 4.186], [-0.002, 3.384, 4.188], [-0.0, 6.768, 4.193], [3.386, 5.073, 5.381], [3.386, 1.692, 5.381], [-0.003, 5.071, 5.392], [-0.0, 1.695, 5.389], [1.699, 5.069, 6.576], [1.699, 1.694, 6.578], [5.072, 1.692, 6.583], [5.067, 5.072, 6.59], [1.692, 6.764, 7.76], [5.067, 0.002, 7.781], [1.705, 3.382, 7.787], [5.066, 3.377, 7.796], [0.01, 6.76, 8.948], [3.362, 0.003, 8.97], [0.009, 3.384, 8.961], [3.382, 3.38, 9.025], [0.002, 1.682, 10.135], [0.002, 5.076, 10.148], [3.385, 5.113, 10.187], [3.36, 1.654, 10.218], [5.11, 1.533, 11.345], [5.102, 5.223, 11.369], [1.685, 5.087, 11.374], [1.641, 1.686, 11.431], [5.137, 6.764, 12.177], [4.834, 3.376, 12.439], [1.668, 3.451, 12.614], [1.525, 6.709, 12.678], [6.593, 1.762, 13.514], [6.326, 5.079, 13.757], [4.281, 0.177, 14.031], [3.371, 2.782, 14.594], [2.162, 0.079, 15.092], [4.131, 5.218, 15.608], [5.868, 3.49, 15.73], [0.81, 1.973, 15.825], [1.516, 4.508, 16.37], [5.228, 0.854, 16.403], [2.643, 1.687, 17.202], [4.095, 3.523, 17.265], [0.876, 0.106, 17.295], [5.835, 5.187, 17.361], [3.348, 6.05, 18.106], [6.734, 2.677, 18.208], [5.935, 0.114, 19.052], [2.476, 3.422, 18.994], [4.245, 1.814, 19.004], [0.826, 5.177, 19.034], [5.027, 4.366, 19.901], [1.696, 0.95, 19.885], [5.888, 1.793, 20.783], [2.537, 5.13, 20.74], [4.19, 0.11, 20.733], [0.812, 3.479, 20.782], [6.777, 6.009, 21.641], [3.37, 2.646, 21.646], [2.484, 0.067, 22.47], [5.894, 3.486, 22.516], [0.811, 1.785, 22.497], [4.237, 5.205, 22.501], [1.71, 4.345, 23.407], [5.025, 0.871, 23.326]]}}], "notes_on_the_results": {"notes": ["in cell 1 the two interfaces together are rich in the semiconductor's anions, as the search could choose among a face's endings and add atoms; a real contact with fewer to draw on could have another barrier", "the search could add or remove atoms at the chemical potentials given, as if from a reservoir, and the interface energy includes what that gained; had the two crystals been their only source, with pure elements left over, the same cells would give 1.04 J/m², or less if those elements reacted in turn"]}, "run_times": ["structure search with the learned potential PET-MAD (124 atoms): 833 s on 16 vCPUs (AMD EPYC).", "r²SCAN relaxation in our DFT code (124 atoms): 114 s on 16 vCPUs (AMD EPYC).", "r²SCAN single point in our DFT code (124 atoms): 623 s on 16 vCPUs (AMD EPYC)."]}